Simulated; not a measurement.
{"formula": "NpPS", "space_group": "Cm", "property": "band gap", "method": {"name": "HSE06, without phonons or spin–orbit coupling", "program": "dft", "known_error": "We have no test on such magnets, and in our tests on four magnetic dioxides of actinides HSE06 missed the measured gap by 0.3 eV on average."}, "notes": ["The least direct gap is taken within one spin.", "HSE06's band edges were sought on its k-mesh, at points where the ground state's bands lie at or near their edges, and where its own levels pointed to a narrower gap. So a place that symmetry doesn't fix is usually taken from those bands, and is only rough.", "HSE06 with spin–orbit coupling isn't set up here for magnets.", "Spin–orbit coupling, which is left out, splits a partly filled f shell, and may change this gap markedly.", "Coordinates of k are in the reciprocal axes of the conventional cell.", "The remaining notes are on the crystal's structure and ground state.", "The crystal's structure is within 0.1 Å of space group Imm2.", "A partly filled 5f shell has several states in r²SCAN, and a calculation can end in one that is up to 0.1 eV per atom above the lowest, with another gap and another ranking of the magnetic orders. In our tests, r²SCAN's volumes for metals with moments on uranium, plutonium or americium ran from 6% too small to 15% too large. An order of the 5f electrons can distort a crystal far more here than it really does: in our tests it strained a cubic one by 3.5%.", "The ground state's moments on neptunium are the spins alone, without the orbital moments that spin–orbit coupling brings. The real moments on neptunium, and their order, may be quite different, and in many such metals they vanish.", "DFT can miss strong correlation in the 5f bands of neptunium, so the real states at the Fermi level may be quite different.", "r²SCAN can give a metal moments that are too large, or that the real one lacks, and can choose the wrong order."], "caution": "The crystal's structure or ground state is in some doubt; see the notes after the results.", "values": {"band_gap_eV": 0.21, "gap_type": "indirect", "valence_top_at": "Γ", "conduction_bottom_at": "near k = (0.71, 0.06, −0.48)", "least_direct_gap_eV": 0.49, "least_direct_gap_at": "zone-boundary point k = (1, 0, 0)", "band_gap_with_spin_orbit_eV": null}, "structure": {"cell": {"a": 17.183, "b": 3.764, "c": 3.922, "beta": 103.13}, "sites": [["Np", "2a", 0, 0, 0], ["Np", "2a", 0.2785, 0, 0.2812], ["P", "2a", 0.1379, 0, 0.665], ["P", "2a", 0.6406, 0, 0.0306], ["S", "2a", 0.454, 0, 0.4505], ["S", "2a", 0.8253, 0, 0.8208]], "relaxed_in": "r²SCAN", "starting_structure": "a calculated one from the Open Quantum Materials Database"}, "ground_state": {"method": "r²SCAN", "program": "dft", "energy_above_hull_meV_per_atom": 17, "band_gap_eV": 0.0, "band_gap_with_spin_orbit_eV": 0.0, "magnetic_order": "ferrimagnetic", "kind_of_order_is_decided_in_this_method": false}, "notes_on_the_results": {"notes": ["Both edges belong to the spin of the negative moments.", "The remaining notes are on the crystal's structure and ground state.", "The crystal's relaxation began in space group I4/mmm with 6 atoms in the primitive cell, and didn't keep that symmetry.", "The crystal lies 17 meV per atom above another structure of this formula, one built by analogy with a form of CePS, in space group I4mm.", "Its opposed Np moments are equal, as in an antiferromagnet, and it counts as ferrimagnetic only because no symmetry relates their sites.", "Against the structure on which the magnetic orders were first compared, the lowest one's relaxation strains the crystal by up to 3.4% and shifts atoms by up to 0.36 Å.", "Spin–orbit coupling takes the ground state's density of states at the Fermi level from 0.17 to 0.22 per eV per atom."]}, "run_times": {"this_property": ["HSE06 single point with band energies, 3 runs (6 atoms, 147 k-points, spin-polarised): from 6.6 min (bands at 5 k-points) to 19 min (bands at 8 k-points) on 16 vCPUs (Intel Xeon), summing to 36 min.", "PBEsol+U single point, 2 runs (6 atoms, 25 k-points, spin-polarised): 12 to 21 s each on 4 vCPUs (Intel Xeon).", "PBEsol+U search for the lowest filling of the orbitals (6 atoms, 25 k-points, spin-polarised, light settings): 20 s on 4 vCPUs (Intel Xeon).", "Together these used 9.6 vCPU-hours."]}}